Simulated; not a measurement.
{"formula": "TiNb2Ir3", "space_group": "Cmmm", "property": "orbital make-up of the electronic states", "method": {"name": "r²SCAN, with Löwdin's projections of the states", "program": "our DFT code", "known_error": "In our tests on 61 crystals, our DFT code and VASP agreed within 0.05 eV on a centre and 1 point on a share nine times in ten, but another choice of orbitals often changes a share by 10 to 60% of itself, and typically moves a centre by 0.1 eV, or by 0.3 for an early metal's d and 0.7 for a metal's p."}, "notes": ["Our DFT code projects the states on free atoms' orbitals, made orthogonal by Löwdin's method, and our own script averages over energy, so counts and shares are approximate.", "A shell's centre is the mean energy of the middle 80% of its filled states, over all its element's atoms, and its marks are the means around their 10% and 90% points. Its count includes its share of the bonds, so a formally empty shell has one too.", "Energies are from the Fermi level, and states are counted down to −12 eV, or −17 for Ti 3d and Nb 4d. A shell may have gaps between its marks, so its centre is a mean and needn't be a level. Weight in a distant band can pull a mark far out, and the centre too.", "Densities of states are of both spins, and are converged to about 5%, except beside narrow peaks and in dips. Those at the Fermi level are averaged over about 0.1 eV, so beside a steep edge they take in its tail.", "The rest of the states lies in shells that aren't named, such as most elements' outer s, or in no orbital, as between the atoms. Most metals' empty p shells aren't projected on, so their neighbours' counts and shares take in part of that weight.", "These states are calculated without spin–orbit coupling, which would split Ir 5d."], "values": {"filled_shells": {"Ti 3d": {"electrons_per_atom": 2.8, "centre_eV": -2.76, "lower_mark_eV": -5.4, "upper_mark_eV": -0.3}, "Nb 4d": {"electrons_per_atom": 4.2, "centre_eV": -2.9, "lower_mark_eV": -5.6, "upper_mark_eV": -0.5}, "Ir 5d": {"electrons_per_atom": 7.9, "centre_eV": -3.47, "lower_mark_eV": -5.3, "upper_mark_eV": -1.4}}, "states_at_the_fermi_level_per_eV_per_atom": 0.83, "mean_states_per_eV_per_atom_in_ranges_from_the_fermi_level": {"−1.5 to 0 eV": 0.77, "−0.3 to 0 eV": 0.73, "0 to 0.3 eV": 0.79, "0 to 1.5 eV": 0.82}, "shares_at_the_fermi_level_percent": {"Nb 4d": 36, "Ti 3d": 29, "Ir 5d": 24, "the rest": 11}, "states_at_the_fermi_level_per_eV_per_atom_of_its_element": {"Ti 3d": 1.43, "Nb 4d": 0.9, "Ir 5d": 0.4}}, "structure": {"cell": {"a": 4.092, "b": 12.277, "c": 7.437}, "sites": [["Ti", "4i", 0, 0.331, 0], ["Nb", "2a", 0, 0, 0], ["Nb", "2d", 0, 0, 0.5], ["Nb", "4j", 0, 0.3337, 0.5], ["Ir", "4l", 0, 0.5, 0.2371], ["Ir", "8n", 0, 0.1673, 0.2348]], "relaxed_in": "r²SCAN", "starting_structure": "a calculated one from the Alexandria database"}, "ground_state": {"method": "r²SCAN", "program": "our DFT code", "energy_above_hull_meV_per_atom": 41, "magnetic_order": "none"}, "notes_on_the_results": {"notes": ["Within 1.5 eV of the Fermi level the density of states, per eV and atom and averaged over about 0.1 eV, is highest (1.30) at the upper end of that range. Within 1.5 eV of the Fermi level it is lowest (0.53) at +0.90 eV."]}, "run_times": {"this_property": ["Our DFT code, r²SCAN single point with density of states (12 atoms, 405 k-points, 2,601-point k-mesh for the density of states): 88 s on 16 vCPUs (Intel Xeon)."]}}